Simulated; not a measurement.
{"series": "Core levels of the products of the adsorption of the hydrides of Ge, As, Se and Br on bare monoclinic ZrO₂(-111)", "what_changes": "the element", "about": "These values are gathered from the members' own records, and the series may have further members that aren't given here. A pair of members is compared in the methods that have both. The methods disagree on it if two put it in opposite orders, each by more than any stated margin, and it's otherwise too close to tell if one is within that margin. Signs are counted likewise. A percentage is null where the mean size is within the margin. Agreement between methods doesn't show that they're right.", "quantities": [{"quantity": "shift of the named atom's line from the free molecule's, in eV", "methods_and_checks": ["Plane-wave PAW DFT in VASP 6.6.1, as the difference of total energies with and without a core hole, corrected on a surface for the hole's periodic images. Each functional takes the same structure, which r²SCAN+rVV10 in our DFT code relaxed, mostly from a learned potential's proposal. Each element's binding energies are tied to one measured line, so the functionals' agreement on their size shows little, and it's their changes between members that test them. The runs have a frozen core, and on our test molecules r²SCAN's 2p shifts of Al, Si, P and S were on average 6 to 7% larger than all-electron PySCF's, by up to 0.6 eV, and some metals' were off by as large a share or more. A small shift whose initial- and final-state parts nearly cancel can be off by a larger one. A member with unlike atoms of an element gives the sort that its note names. Unless the quantity names an element, that atom can be of another element from one member to the next, as the one that binds comes first. Outside metals each face has its own zero, its vacuum level, so a change of binding energy between faces includes that of their potentials, and spectra wouldn't show it as it stands. Members can differ in their site and coverage, and their own records have the known errors."], "members": [{"member": "H2Se", "note": "3d5/2 of Se in HSe, bonded to H, and to 2 Zr of the surface; counted from free H2Se's Se bonded to 2 H; its sort is unchecked against measurements", "r²SCAN": -3.22, "HSE06": -3.17, "PBEsol": -3.11}, {"member": "HBr", "note": "3d5/2 of Br, bonded to Zr of the surface; counted from free HBr's Br bonded to H; its sort is unchecked against measurements", "r²SCAN": -3.81, "HSE06": -3.78, "PBEsol": -3.72}], "agreement": {"margin": 0.1, "all methods": {"on_each_member's_sign": {"agree": 2, "disagree": 0}, "on_each_pair's_order": {"agree": 1, "disagree": 0}}, "HSE06 against r²SCAN": {"on_each_member's_sign": {"agree": 2, "disagree": 0}, "on_each_pair's_order": {"agree": 1, "disagree": 0}, "mean_difference": 0.04, "mean_absolute_difference_as_percent_of_the_mean_size": 1.1, "mean_absolute_difference_in_changes_between_members_as_percent_of_their_mean_size": 3.4}, "PBEsol against r²SCAN": {"on_each_member's_sign": {"agree": 2, "disagree": 0}, "on_each_pair's_order": {"agree": 1, "disagree": 0}, "mean_difference": 0.1, "mean_absolute_difference_as_percent_of_the_mean_size": 2.8, "mean_absolute_difference_in_changes_between_members_as_percent_of_their_mean_size": 3.4}}}, {"quantity": "shift from the substrate's own line, of a surface atom that the species has changed, in eV", "methods_and_checks": ["Plane-wave PAW DFT in VASP 6.6.1, as the difference of total energies with and without a core hole, corrected on a surface for the hole's periodic images. Each functional takes the same structure, which r²SCAN+rVV10 in our DFT code relaxed, mostly from a learned potential's proposal. Each element's binding energies are tied to one measured line, so the functionals' agreement on their size shows little, and it's their changes between members that test them. The runs have a frozen core, and on our test molecules r²SCAN's 2p shifts of Al, Si, P and S were on average 6 to 7% larger than all-electron PySCF's, by up to 0.6 eV, and some metals' were off by as large a share or more. A small shift whose initial- and final-state parts nearly cancel can be off by a larger one. A member with unlike atoms of an element gives the sort that its note names. Unless the quantity names an element, that atom can be of another element from one member to the next, as the one that binds comes first. Outside metals each face has its own zero, its vacuum level, so a change of binding energy between faces includes that of their potentials, and spectra wouldn't show it as it stands. Members can differ in their site and coverage, and their own records have the known errors."], "members": [{"member": "H2Se", "note": "3d5/2 of surface Zr bonded to 6 O, and to Se of the species; its sort is unchecked against measurements", "r²SCAN": -0.24, "HSE06": -0.26, "PBEsol": -0.23}, {"member": "HBr", "note": "3d5/2 of surface Zr bonded to 6 O, and to Br of the species; its sort is unchecked against measurements", "r²SCAN": 0.02, "HSE06": 0.02, "PBEsol": 0.01}], "agreement": {"margin": 0.1, "all methods": {"on_each_member's_sign": {"agree": 1, "disagree": 0, "too_close_to_tell": 1}, "on_each_pair's_order": {"agree": 1, "disagree": 0}}, "HSE06 against r²SCAN": {"on_each_member's_sign": {"agree": 1, "disagree": 0, "too_close_to_tell": 1}, "on_each_pair's_order": {"agree": 1, "disagree": 0}, "mean_difference": -0.01, "mean_absolute_difference_as_percent_of_the_mean_size": 7.7, "mean_absolute_difference_in_changes_between_members_as_percent_of_their_mean_size": 7.7}, "PBEsol against r²SCAN": {"on_each_member's_sign": {"agree": 1, "disagree": 0, "too_close_to_tell": 1}, "on_each_pair's_order": {"agree": 1, "disagree": 0}, "mean_difference": 0.0, "mean_absolute_difference_as_percent_of_the_mean_size": 7.7, "mean_absolute_difference_in_changes_between_members_as_percent_of_their_mean_size": 7.7}}}]}